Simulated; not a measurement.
{"formula": "Cs2CeCl6", "space_group": "P-3m1", "property": "Seebeck coefficient against doping and temperature", "of": {"carriers": "electrons"}, "method": {"name": "Boltzmann equation at a constant relaxation time, on r²SCAN's bands with spin–orbit coupling and without rVV10", "program": "The DFT code and BoltzTraP2 26.3.1", "known_error": "In our only tests with gaps over 1 eV in r²SCAN, on three oxides and TiCoSb, whose gaps reach 2.2 eV, it fell short of all 14 measured coefficients, typically by a third."}, "notes": ["Each mass is that of one parabolic band with as many electrons and the same conductivity or Seebeck coefficient.", "While one sign of carrier conducts, the coefficient depends on how the relaxation time changes with energy, and not on its length. The second set of values has scattering in proportion to the density of states, which in doped crystals missed measurements by more, nearly always falling short, and sometimes had the wrong sign.", "Doping only moves the Fermi level in the static crystal's bands, which is crude at 10²¹ per cm³. Phonon drag and polarons are left out, and whether the crystal can be so doped or so heated isn't calculated.", "The remaining notes are on the crystal's structure and ground state.", "The gap of a halide in r²SCAN+rVV10 is typically 25 to 35% too narrow, by our tests."], "caution": "Some of these results are doubtful; see the notes after them.", "values": {"net_doping_per_cm3": [1e+18, 1e+19, 1e+20, 1e+21], "seebeck_coefficient_microvolt_per_K": {"300 K": [-775, -576, -377, -170], "600 K": [-960, -762, -565, -379], "900 K": [null, -771, -590, -391]}, "seebeck_coefficient_with_scattering_by_density_of_states_microvolt_per_K": {"300 K": [-822, -623, -425, -232], "600 K": [-1077, -878, -680, -481], "900 K": [863, -738, -628, -423]}, "seebeck_coefficient_by_axis_microvolt_per_K": {"a": {"300 K": [-889, -691, -494, -318], "600 K": [-1112, -913, -714, -510], "900 K": [76, -811, -632, -425]}, "c": {"300 K": [-766, -568, -368, -159], "600 K": [-847, -649, -451, -260], "900 K": [null, -700, -516, -323]}}, "conductivity_over_relaxation_time_1e18_per_ohm_m_s": {"300 K": [5.5e-06, 5.5e-05, 0.00054, 0.0047], "600 K": [5.6e-06, 5.6e-05, 0.00056, 0.0056], "900 K": [1.7e-05, 9.4e-05, 0.00094, 0.01]}, "conductivity_over_relaxation_time_by_axis_1e18_per_ohm_m_s": {"a": {"300 K": [5.6e-07, 5.6e-06, 5.6e-05, 0.00051], "600 K": [3.6e-06, 3.6e-05, 0.00036, 0.004], "900 K": [1.7e-05, 9e-05, 0.0009, 0.0099]}, "c": {"300 K": [1.5e-05, 0.00015, 0.0015, 0.013], "600 K": [9.6e-06, 9.5e-05, 0.00095, 0.0088], "900 K": [1.7e-05, 0.0001, 0.001, 0.01]}}, "undoped_seebeck_coefficient_microvolt_per_K": {"900 K": 1101}, "undoped_seebeck_coefficient_with_scattering_by_density_of_states_microvolt_per_K": {"900 K": 1093}, "undoped_seebeck_coefficient_by_axis_microvolt_per_K": {"a": {"900 K": 1110}, "c": {"900 K": 1078}}, "undoped_conductivity_over_relaxation_time_1e18_per_ohm_m_s": {"900 K": 0.00014}, "undoped_conductivity_over_relaxation_time_by_axis_1e18_per_ohm_m_s": {"a": {"900 K": 0.00015}, "c": {"900 K": 0.00012}}, "undoped_carriers_of_each_sign_per_cm3": {"900 K": 5.3e+16}, "fermi_level_above_the_conduction_band_bottom_eV": {"300 K": [-0.23, -0.17, -0.11, -0.04], "600 K": [-0.46, -0.34, -0.22, -0.09], "900 K": [-0.69, -0.51, -0.33, -0.15]}, "conductivity_mass_in_electron_masses": {"300 K": [5200, 5200, 5200, 6000], "600 K": [5100, 5100, 5100, 5000], "900 K": [3000, 3000, 3000, 2800]}, "seebeck_mass_in_electron_masses": {"300 K": [8.8, 8.8, 8.7, 7.4], "600 K": [19, 19, 19, 21], "900 K": [null, 15, 15, 15]}, "highest_power_factor_over_relaxation_time_1e10_W_per_m_K2_s": {"300 K": 0.014, "600 K": 0.081, "900 K": null}, "doping_at_that_power_factor_per_cm3": {"300 K": 7e+20, "600 K": 1e+21, "900 K": null}, "seebeck_coefficient_at_that_power_factor_microvolt_per_K": {"300 K": -203, "600 K": -379, "900 K": null}, "gap_of_these_bands_eV": 1.78}, "structure": {"cell": {"a": 7.43, "c": 5.969}, "sites": [["Cs", "2d", "1/3", "2/3", 0.2633], ["Ce", "1a", 0, 0, 0], ["Cl", "6i", 0.1696, 0.8304, 0.757]], "relaxed_in": "r²SCAN+rVV10", "starting_structure": "a calculated one from the Materials Project"}, "ground_state": {"method": "r²SCAN+rVV10", "program": "dft", "energy_above_hull_meV_per_atom": 0, "magnetic_order": "none"}, "notes_on_the_results": {"notes": ["The undoped crystal's own electrons and holes change the coefficient by 10 μV/K or more up to 10¹⁹ per cm³ at 900 K, and the second set's often at heavier doping and lower temperature too. Those values, of which some even have their sign reversed, hang on the gap, and on giving electrons and holes the same relaxation time. r²SCAN usually makes a gap too narrow. HSE06 gives these bands a gap of 3.09 eV.", "The electrons are so heavy that they may hop rather than move in bands, which the calculation assumes.", "The bands have a gap of 1.78 eV, against a gap of 1.86 eV without spin–orbit coupling. r²SCAN puts empty f bands too low and filled ones too high, so these results would be unreliable if the narrow f bands of Ce lay near a band edge, which this calculation doesn't tell.", "Within 0.3 eV of their bottom, the conduction bands have minima at M (one valley), at M (one valley, 0.20 eV higher) and at K (one valley, 0.23 eV higher). Valleys with a barrier of under 15 meV between them count as one. Where two bands cross, the interpolation can make the crossing look like a valley.", "The electrons are so heavy that their band is probably the f band of Ce, so these values are unreliable.", "The sums count the calculated bands' states within 1.2 eV of the band edges, with BoltzTraP2's limit on the Fermi function's argument (fd._FD_XMAX) set to 60. For the second set, our script finds the mean squared velocity at each energy in bins of 0.005 meV, on up to eight randomly shifted k-meshes.", "BoltzTraP2 interpolated the bands from 26 k-points that symmetry leaves distinct, and misses further points near the edges by about 3 meV. As a check, the sums were repeated with those further points in the interpolation, with other random shifts. That changes the given tables of Seebeck coefficients and conductivities by 10% or less, with a coefficient's size taken as at least 86 μV/K and at most 500. Any that it changes by over 10%, or doesn't give, is null, as is an axis's coefficient wherever its conductivity is. So is any mass or power factor that rests on one, or itself changes by over 10%, or whose best doping isn't settled.", "The undoped values hang on the gap, and the coefficient above all on the assumption that electrons and holes have the same relaxation time. At 900 K they hold only for a perfect crystal, since a real one's defects can outnumber so few carriers. At 300 and 600 K so few carriers cross the gap that they aren't given.", "The values without an axis are for grains of all orientations side by side. It can conduct under 5% as well in the plane of a and b as it does at best, so the coefficient there is of little use.", "The highest power factor is sought among the dopings of 10¹⁷ to 10²¹ per cm³ that give the coefficient the carriers' own sign, and leave the Fermi level within 0.5 eV of the gap. At 600 K it is still rising at one of those limits."]}, "run_times": {"this_property": ["r²SCAN single point, 2 runs (9 atoms): 14 s (36 k-points) and 25 s (175 k-points) on 4 vCPUs (AMD EPYC).", "r²SCAN single point with band energies, 2 runs (9 atoms, 36 k-points): 15 s (bands at 31 k-points) and 22 s (bands at 55 k-points) on 4 vCPUs (AMD EPYC).", "r²SCAN+SOC single point with band energies, 2 runs (9 atoms, 36 k-points): 8 s (bands at 26 k-points) and 9 s (bands at 40 k-points) on 16 vCPUs (AMD EPYC).", "BoltzTraP2, band interpolation and Boltzmann transport, 2 runs (9 atoms, 19 bands): 22 s (66 irreducible k-points) and 25 s (26 irreducible k-points) on 4 vCPUs (Intel Xeon).", "BoltzTraP2, band interpolation and search for valleys (9 atoms, 19 bands, 26 irreducible k-points): 2 s on 4 vCPUs (AMD EPYC).", "Together these used 13 vCPU-minutes."]}}